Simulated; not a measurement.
{"formula": "Ti2GeC", "space_group": "P6_3/mmc", "property": "sound speeds, the Debye temperature, and rough estimates of the thermal conductivity", "method": {"name": "Christoffel's equation for sound, starting from the crystal as relaxed in r²SCAN+D4", "program": "dft", "run_in": "r²SCAN+D4", "by_quantity": ["Debye temperature, longitudinal speed of sound, transverse speed of sound: r²SCAN+D4, from the elastic constants"], "in_general": "The elastic constants, from strained cells in the ground state's own method, give the speeds and the Debye temperature. Cahill's model gives the conductivity of a glass, and Slack's formula a rough one for the crystal, with no scattering calculated and the anharmonicity guessed from Poisson's ratio. In our test on 51 measured crystals, with r²SCAN's elastic constants, Slack's was typically off by a factor of 2.6, either way. The ground state's own program gives the stresses. Our own scripts fit the elastic constants to them, and apply the published formulas."}, "values": {"longitudinal_sound_speed_of_a_polycrystal_in_km/s": 7.57, "shear_sound_speed_of_a_polycrystal_in_km/s": 4.54, "Debye_mean_of_the_sound_speeds_in_km/s": 5.01, "highest_sound_speed_in_any_direction_in_km/s": 7.73, "lowest_sound_speed_in_any_direction_in_km/s": 4.31, "acoustic_impedance_of_a_polycrystal_in_MRayl": 43.0, "Debye_temperature_from_the_elastic_constants_in_K": 632, "least_lattice_thermal_conductivity_at_300_K_by_Cahill's_model_in_W/(m_K)": 1.3, "lattice_thermal_conductivity_at_300_K_by_Slack's_formula_in_W/(m_K)": null}, "structure": {"cell": {"a": 3.076, "c": 12.883}, "sites": [["Ti", "4f", "1/3", "2/3", 0.5894], ["Ge", "2c", "1/3", "2/3", 0.25], ["C", "2a", 0, 0, 0]], "relaxed_in": "r²SCAN+D4", "starting_structure": "a calculated one from the Materials Project"}, "notes_on_the_results": {"notes": ["Sound, from the elastic constants by the DFT code's r²SCAN+D4: in a polycrystal 7.57 km/s lengthwise and 4.54 in shear, from a bulk modulus of 170 GPa, a shear modulus of 117 GPa and a density of 5.67 g/cm³. Its acoustic impedance is 43.0 MRayl.", "The three waves' speeds in km/s are 7.39, 4.76 and 4.47 along a; 7.52, 4.76 and 4.76 along c. Over all directions they range from 4.31 to 7.73.", "Debye temperature: 632 K, from a mean speed of 5.01 km/s, which is over the single crystal's directions and weights the slowest waves most.", "Cahill's model gives 1.30 W/(m K) at 300 K for the conductivity that its lattice would have as a glass, which is roughly the least that it could have.", "In r²SCAN+D4 it is a metal, whose electrons carry and scatter heat, so Slack's estimate is left out.", "A scan of these strained cells with the program dftd4 found no sharp step in D4."]}, "run_times": {"this_calculation": ["r²SCAN+D4 relaxation in a fixed cell for the elastic constants, 5 runs (8 atoms, 2,904 k-points): from 6 s (1 step) to 2.5 min (5 steps) on 16 vCPUs, summing to 4.4 min.", "dftd4, D4 dispersion coefficients under strain (8 atoms): 1 s on 4 vCPUs (AMD EPYC).", "Together these used 71 vCPU-minutes."]}}